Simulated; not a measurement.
{"formula": "ZnS", "space_group": "P6_3mc", "property": "relaxed structure and ground state", "method": {"name": "B3LYP", "program": "dft", "in_general": "The crystal is relaxed with density functional theory in a plane-wave PAW code, using B3LYP, a hybrid functional that was fitted to molecules, with a fifth of exact exchange, with spin. DFT starts from a learned potential's guess (PET-MAD or PET-OMat) where that lies near the starting structure, and from the starting structure too where the guess goes far. A few collinear magnetic orders are tried wherever a moment survives, and the relaxation keeps the starting symmetry unless such an order lowers it. All this is at 0 K, for perfectly ordered crystals, without zero-point energy, spin–orbit coupling, a Hubbard U or long-range dispersion forces. Here r²SCAN relaxes each crystal first and searches its magnetic orders. B3LYP then relaxes it again on a coarser k-mesh, and its energy is corrected to the usual mesh by the change that r²SCAN shows between the two. In HSE06, where we tested it, that leaves an error of about 2 meV per atom in an insulator, and up to 20 in a metal. Where both functionals give a crystal no moments and a gap of over 0.15 eV, and r²SCAN shows that the coarser mesh displaces its structure, that is corrected in the same way."}, "values": {"volume_Å3_per_atom": 20.78, "density_g_per_cm3": 3.89, "formation_energy_eV_per_atom": -1.019, "band_gap_eV": 3.4, "least_direct_gap_eV": 3.4, "magnetic_order": "none"}, "structure": {"cell": {"a": 3.883, "c": 6.364}, "sites": [["Zn", "2b", "1/3", "2/3", 0], ["S", "2b", "1/3", "2/3", 0.3747]], "relaxed_in": "B3LYP", "starting_structure": "a measured one from the Crystallography Open Database", "before_relaxation": {"space_group": "P6_3mc", "cell": {"a": 3.823, "c": 6.261}, "sites": [["Zn", "2b", "1/3", "2/3", 0], ["S", "2b", "1/3", "2/3", 0.3748]]}}, "measured": ["Measured at an unlisted temperature: a = 3.823 Å and c = 6.261 Å (Kisi and Elcombe, Acta Crystallographica C, 1989; COD 1100044). The relaxed volume is 4.9% larger. In the measured cell, the relaxed fractional coordinates put every atom within 0.01 Å of its measured place."], "notes_on_the_results": {"notes": ["Relaxed ZnS: space group P6_3mc, 4 atoms in the primitive cell, 20.78 Å³ per atom, 3.89 g/cm³", "Neighbours: Zn has 4 S at 2.38 Å [ZnS₄ tetrahedron]. S has 4 Zn at 2.38 Å. The shortest Zn–Zn distance is 3.88 Å.", "Formation energy: −1.019 eV per atom, from hcp Zn (space group P6_3/mmc) and orthorhombic S₈ (space group Fddd).", "Magnetism: no moments.", "r²SCAN had relaxed the crystal to 19.59 Å³ per atom.", "Band gap (B3LYP): 3.40 eV, direct, at Γ. On this structure r²SCAN's gap is 2.50 eV, and direct."]}, "run_times": {"this_calculation": ["r²SCAN single point, 4 runs (4 atoms): from 2 s (75 k-points) to 7 s (144 k-points, spin-polarised) on 4 vCPUs (Intel Xeon), summing to 15 s.", "r²SCAN relaxation (4 atoms, 144 k-points, 4 steps): 5 s on 4 vCPUs (Intel Xeon 6975P-C).", "B3LYP relaxation (4 atoms, 75 k-points, 5 steps): 20 s on 16 vCPUs (Intel Xeon).", "r²SCAN single point with band energies, 2 runs (4 atoms, 144 k-points): 3 s (bands at 3 k-points) and 5 s (bands at 88 k-points) on 4 vCPUs (Intel Xeon).", "B3LYP single point (4 atoms, 144 k-points): 7 s on 16 vCPUs (Intel Xeon).", "Together these used 9.1 vCPU-minutes."]}}